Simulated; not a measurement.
{"formula": "SrSnSeS", "space_group": "Pmm2", "property": "Seebeck coefficient against doping and temperature", "of": {"carriers": "electrons"}, "method": {"name": "Boltzmann equation at a constant relaxation time, on r²SCAN's bands with spin–orbit coupling and without rVV10", "program": "The DFT code and BoltzTraP2 26.3.1", "known_error": "In our tests on 18 doped crystals with gaps under 1 eV in r²SCAN, it missed 76 measured coefficients by 24 μV/K in the median, and nine in ten by under 100."}, "notes": ["BoltzTraP2 interpolated the bands from 505 k-points that symmetry leaves distinct, and misses further points near the edges by about 1 meV.", "The undoped values hang on the gap, and the coefficient above all on the assumption that electrons and holes have the same relaxation time. At 300 K they hold only for a perfect crystal, since a real one's defects can outnumber so few carriers.", "Each mass is that of one parabolic band with as many electrons and the same conductivity or Seebeck coefficient. Those are of the electrons alone, and count the undoped crystal's own among them.", "The values without an axis are for grains of all orientations side by side.", "While one sign of carrier conducts, the coefficient depends on how the relaxation time changes with energy, and not on its length. The second set of values has scattering in proportion to the density of states, which in doped crystals missed measurements by more, nearly always falling short, and sometimes had the wrong sign.", "Doping only moves the Fermi level in the static crystal's bands, which is crude at 10²¹ per cm³. Phonon drag and polarons are left out, and whether the crystal can be so doped or so heated isn't calculated.", "The remaining notes are on the crystal's structure and ground state.", "With spin–orbit coupling a gap in r²SCAN+rVV10 is usually too narrow, so it needn't be nearer the real one than the gap without."], "caution": "Some of these results are doubtful; see the notes after them.", "structure": {"cell": {"a": 4.229, "b": 5.996, "c": 4.424}, "sites": [["Sr", "1a", 0, 0, 0], ["Sn", "1d", 0.5, 0.5, 0.464], ["Se", "1c", 0.5, 0, 0.4959], ["S", "1b", 0, 0.5, 0.0785]], "relaxed_in": "r²SCAN+rVV10", "starting_structure": "a calculated one from the Alexandria database"}, "values": {"net_doping_per_cm3": [1e+18, 1e+19, 1e+20, 1e+21], "seebeck_coefficient_microvolt_per_K": {"300 K": [-320, -136, -50, null], "600 K": [-218, -226, -97, null], "900 K": [30, -218, -142, null]}, "seebeck_coefficient_with_scattering_by_density_of_states_microvolt_per_K": {"300 K": [-287, -101, -25, null], "600 K": [-188, -165, -45, null], "900 K": [-12, -160, -68, null]}, "seebeck_coefficient_by_axis_microvolt_per_K": {"a": {"300 K": [-322, -145, -58, null], "600 K": [-313, -244, -108, null], "900 K": [-142, -274, -152, null]}, "b": {"300 K": [-313, -124, -49, null], "600 K": [75, -206, -104, null], "900 K": [299, -47, -173, null]}, "c": {"300 K": [-320, -134, -43, null], "600 K": [-310, -220, -84, null], "900 K": [-150, -247, -123, null]}}, "conductivity_over_relaxation_time_1e18_per_ohm_m_s": {"300 K": [0.12, 1.1, 8.6, null], "600 K": [0.15, 1.0, 8.4, null], "900 K": [0.64, 1.1, 8.2, null]}, "conductivity_over_relaxation_time_by_axis_1e18_per_ohm_m_s": {"a": {"300 K": [0.11, 1.1, 10, null], "600 K": [0.14, 1.0, 10, null], "900 K": [0.5, 1.1, 10, null]}, "b": {"300 K": [0.062, 0.55, 3.4, null], "600 K": [0.11, 0.46, 3.5, null], "900 K": [0.76, 0.62, 3.7, null]}, "c": {"300 K": [0.19, 1.8, 12, null], "600 K": [0.21, 1.5, 12, null], "900 K": [0.65, 1.5, 11, null]}}, "undoped_seebeck_coefficient_microvolt_per_K": {"300 K": 133, "600 K": 100, "900 K": 87}, "undoped_seebeck_coefficient_with_scattering_by_density_of_states_microvolt_per_K": {"300 K": 210, "600 K": 66, "900 K": 28}, "undoped_seebeck_coefficient_by_axis_microvolt_per_K": {"a": {"300 K": -63, "600 K": -75, "900 K": -91}, "b": {"300 K": 497, "600 K": 364, "900 K": 325}, "c": {"300 K": -141, "600 K": -109, "900 K": -107}}, "undoped_conductivity_over_relaxation_time_1e18_per_ohm_m_s": {"300 K": 0.0019, "600 K": 0.12, "900 K": 0.65}, "undoped_conductivity_over_relaxation_time_by_axis_1e18_per_ohm_m_s": {"a": {"300 K": 0.0014, "600 K": 0.086, "900 K": 0.48}, "b": {"300 K": 0.0023, "600 K": 0.16, "900 K": 0.85}, "c": {"300 K": 0.0021, "600 K": 0.12, "900 K": 0.61}}, "undoped_carriers_of_each_sign_per_cm3": {"300 K": 6300000000000000.0, "600 K": 4.7e+17, "900 K": 2.9e+18}, "fermi_level_above_the_conduction_band_bottom_eV": {"300 K": [-0.04, 0.04, 0.23, null], "600 K": [-0.12, 0.0, 0.22, null], "900 K": [-0.15, -0.05, 0.19, null]}, "conductivity_mass_in_electron_masses": {"300 K": [0.23, 0.25, 0.33, null], "600 K": [0.27, 0.28, 0.33, null], "900 K": [0.3, 0.31, 0.34, null]}, "seebeck_mass_in_electron_masses": {"300 K": [0.26, 0.25, 0.36, null], "600 K": [0.28, 0.29, 0.37, null], "900 K": [0.32, 0.33, 0.41, null]}, "highest_power_factor_over_relaxation_time_1e10_W_per_m_K2_s": {"300 K": 3.0, "600 K": 13, "900 K": 33}, "doping_at_that_power_factor_per_cm3": {"300 K": 4e+20, "600 K": 5e+20, "900 K": 5e+20}, "seebeck_coefficient_at_that_power_factor_microvolt_per_K": {"300 K": -30, "600 K": -63, "900 K": -95}, "with_a_coefficient_of_at_least_100_microvolt_per_K": {"highest_power_factor_over_relaxation_time_1e10_W_per_m_K2_s": {"300 K": 2.1, "600 K": 7.8, "900 K": 26}, "doping_at_that_power_factor_per_cm3": {"300 K": 7e+18, "600 K": 9e+19, "900 K": 4e+20}, "seebeck_coefficient_at_that_power_factor_microvolt_per_K": {"300 K": -158, "600 K": -101, "900 K": -101}}, "gap_of_these_bands_eV": 0.33}, "ground_state": {"method": "r²SCAN+rVV10", "program": "dft", "energy_above_hull_meV_per_atom": 61, "magnetic_order": "none"}, "notes_on_the_results": {"notes": ["The undoped crystal's own electrons and holes change the coefficient by 10 μV/K or more up to 10¹⁸ per cm³ at 600 K and up to 10¹⁹ at 900 K, and the second set's often at heavier doping and lower temperature too. Those values, of which some even have their sign reversed, hang on the gap, and on giving electrons and holes the same relaxation time. r²SCAN usually makes a gap too narrow. HSE06 gives these bands a gap of 0.47 eV.", "The bands have a gap of 0.33 eV, against a gap of 0.44 eV without spin–orbit coupling.", "Within 0.3 eV of their bottom, the conduction bands have minima at a point near k = (0.05, 0.5, 0.5) (one valley, in one spin–orbit branch). Here k is in the reciprocal axes of the conventional cell. Valleys with a barrier of under 15 meV between them count as one. Where the coupling parts the spins, a valley that is named for a point may lie beside it.", "A null Seebeck coefficient at one doping is where the Fermi level would lie over 0.5 eV beyond the gap, which wasn't calculated.", "The highest power factor is sought among the dopings of 10¹⁷ to 10²¹ per cm³ that give the coefficient the carriers' own sign, and leave the Fermi level within 0.5 eV of the gap. At 300, 600 and 900 K it is still rising at one of those limits. At 300, 600 and 900 K its coefficient is under 100 μV/K in size, so the carriers' own conduction of heat would leave a poor thermoelectric.", "The remaining notes are on the crystal's structure and ground state.", "In r²SCAN+rVV10, a gap as narrow as this crystal's is often half the real one, or less."]}, "run_times": {"this_property": ["r²SCAN single point, 2 runs (4 atoms): 6 s (90 k-points) and 9 s (350 k-points) on 4 vCPUs (AMD EPYC).", "r²SCAN single point with band energies, 4 runs (4 atoms, 200 k-points): from 8 s (bands at 34 k-points) to 14 s (bands at 206 k-points) on 4 vCPUs (AMD EPYC), summing to 43 s.", "r²SCAN+SOC single point with band energies, 4 runs (4 atoms, 180 k-points): from 13 s (bands at 72 k-points) to 19 s (bands at 171 k-points) on 16 vCPUs (Intel Xeon), summing to 61 s.", "BoltzTraP2, band interpolation and Boltzmann transport (4 atoms, 6 bands, 505 irreducible k-points): 25 s on 4 vCPUs (AMD EPYC).", "BoltzTraP2, band interpolation and search for valleys (4 atoms, 6 bands, 505 irreducible k-points): 23 s on 4 vCPUs (AMD EPYC).", "Together these used 23 vCPU-minutes."]}}